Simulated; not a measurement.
{"formula": "TiCu", "space_group": "Pm-3m", "property": "magnetic ground state among collinear orders", "method": {"name": "r²SCAN", "program": "dft", "known_error": "On metals with no moment on V to Ni or in an f shell in our tests, it told rightly whether a magnet has a net moment or is an antiferromagnet in 4 of 7, gave moments to 7 of 18 that have no magnetic order, and made weak magnets' moments several times too large. Its competing phases and elements may have used any of our builds. Put on one zero, their energies agreed within 0.13 meV per atom in nine of ten, but about one magnetic run in fifty ended in another state."}, "notes": ["The moments are spins alone, and a site's is that within a sphere whose radius is about 0.4 of its atom's shortest bond.", "r²SCAN can give a metal moments that are too large, or that the real one lacks, and can choose the wrong order."], "caution": "Some of these results are doubtful; see the notes after them.", "structure": {"cell": {"a": 3.063}, "sites": [["Ti", "1a", 0, 0, 0], ["Cu", "1b", 0.5, 0.5, 0.5]], "relaxed_in": "r²SCAN", "starting_structure": "a calculated one from the Alexandria database"}, "values": {"magnetic_order": "ferromagnetic", "kind_of_order_is_decided_in_this_method": true, "net_moment_μB_per_formula_unit": 0.98, "magnetisation_T": 0.4, "site_moments_μB": {"Ti": 0.65, "Cu": 0.1}, "spin_polarisation_at_fermi_level_percent": -44, "list_of_orders": [{"order": "parallel spins", "energy_meV_per_magnetic_atom": 0}, {"order": "spins opposed in 1/6 of the Ti–Ti pairs at 3.06 Å", "energy_meV_per_magnetic_atom": 29}, {"order": "spins opposed in 1/3 of the Ti–Ti pairs at 3.06 Å", "energy_meV_per_magnetic_atom": 66}, {"order": "spins opposed in half of the Ti–Ti pairs at 3.06 Å", "energy_meV_per_magnetic_atom": 74}]}, "ground_state": {"method": "r²SCAN", "program": "dft", "energy_above_hull_meV_per_atom": 54}, "notes_on_the_results": {"notes": ["By their coarse meshes of k-points, the list's energies can be several meV off.", "The polarisation is averaged over about 0.1 eV, and is negative since it favours the minority spin.", "The crystal lies 54 meV per atom above another structure of this formula, a measured one (COD 1524654) in space group P4/nmm.", "This is the lowest state found from seven collinear starts. The list's distances and energies, per Ti, are from rougher runs with fewer k-points, on the structure relaxed from parallel spins. With the two compared states relaxed and with the full k-points, the best other state of short period (spins opposed in 1/3 of the pairs at 3.06 Å) lies 64 meV per Ti higher. An order that turns over less often, as with two layers up and two down, or unevenly, as with one spin in four, lies closer to parallel spins, at +30 meV per Ti with the full k-points, but isn't counted as the best other state. The list leaves out further states, from +108 up."]}}